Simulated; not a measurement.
{"formula": "BaV4O9", "space_group": "P2/c", "property": "altermagnetism and spin splitting", "method": {"name": "r²SCAN+U (U = 1 eV on V)", "program": "dft", "known_error": "Its classing of a given order agreed with a second analysis for all 137 antiferromagnets in our tests, so it is as sure as the calculated order and structure."}, "notes": ["In the calculated order, spins are opposed in all of the V1–V1 pairs at 2.87 Å and in all of the V1–V2 pairs at 2.91 Å. An element's sites are numbered as they come in the structure. The real crystal's pattern can be another.", "The remaining notes are on the crystal's structure and ground state.", "r²SCAN+U can choose the wrong magnetic order, or give one to a crystal that really has none.", "A U can give moments to a compound with one d electron that really has none, as it does the metal SrVO₃, and VO₂, whose ions really pair."], "caution": "The crystal's structure or ground state is in some doubt; see the notes after the results.", "structure": {"cell": {"a": 7.769, "b": 4.975, "c": 9.345, "beta": 111.34}, "sites": [["Ba", "2e", 0, 0.172, 0.25], ["V", "4g", 0.3082, 0.262, 0.6537], ["V", "4g", 0.4315, 0.2489, 0.0495], ["O", "2f", 0.5, 0.4522, 0.25], ["O", "4g", 0.1092, 0.3613, 0.6532], ["O", "4g", 0.2375, 0.0855, 0.057], ["O", "4g", 0.3321, 0.4069, 0.4664], ["O", "4g", 0.418, 0.0804, 0.8545]], "relaxed_in": "r²SCAN+U (U = 1 eV on V)", "starting_structure": "a measured one from the Crystallography Open Database"}, "values": {"is_altermagnet": false, "largest_spin_moment_within_a_sphere_μB": 0.78, "best_other_order_less_best_altermagnet_meV_per_magnetic_atom": -6.2}, "ground_state": {"method": "r²SCAN+U", "program": "dft", "energy_above_hull_meV_per_atom": 7, "magnetic_order": "antiferromagnetic"}, "notes_on_the_results": {"notes": ["It isn't an altermagnet, since a translation takes one spin's atoms to the other's, which makes the two spins' bands the same at every k-point. Of the orders that were searched, the best altermagnet lies 6.2 meV per V higher. That compares the best order of each sort on the structure and k-points of the search's rougher runs, and so leaves out what each gains by relaxing.", "The remaining notes are on the crystal's structure and ground state.", "Learned potentials relaxed some other structures of this formula and put them higher, and DFT didn't calculate them, so one may still be lower."]}}